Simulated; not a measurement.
{"formula": "CuMgScSe3", "space_group": "P2_1/m", "property": "refractive index and optical absorption", "method": {"name": "r²SCAN by independent particles, moved to HSE06's gap, without excitons, local fields, phonons or spin–orbit coupling", "program": "dft", "known_error": "In our tests on 54 crystals with direct gaps over 1.2 eV, it missed the refractive index measured below the gap by 3% on average, while Abbe numbers were about a quarter too high, and absorption near the edge was often only half the measured."}, "notes": ["The onsets share the error of HSE06's gap. In our tests on 80 compounds of Cu or Ag, HSE06 missed the measured gap by 0.35 eV on average, and was usually too narrow.", "Coordinates of k are in the reciprocal axes of the conventional cell.", "The remaining notes are on the crystal's structure and ground state.", "r²SCAN puts Cu's and Ag's filled d levels too high, so such a compound's gap is typically 0.6 to 1.1 eV too narrow, and can close."], "caution": "Some of these results are doubtful; see the notes after them.", "structure": {"cell": {"a": 7.429, "b": 3.751, "c": 8.994, "beta": 102.03}, "sites": [["Cu", "2e", 0.0839, 0.25, 0.0802], ["Mg", "2e", 0.2103, 0.25, 0.7779], ["Sc", "2e", 0.6796, 0.25, 0.6749], ["Se", "2e", 0.0693, 0.25, 0.3443], ["Se", "2e", 0.5909, 0.25, 0.3542], ["Se", "2e", 0.7295, 0.25, 0.9814]], "relaxed_in": "r²SCAN", "starting_structure": "a calculated one from the Open Quantum Materials Database"}, "values": {"refractive_index_at_long_wavelengths": 2.82, "electronic_permittivity": 7.95, "refractive_index_at_589_nm": 3.2, "refractive_index_at_589_nm_by_polarisation": {"at 27° from c": 3.06, "along b": 3.24, "at 39° from a": 3.29}, "birefringence_at_long_wavelengths": 0.113, "birefringence_at_589_nm": 0.223, "abbe_number": null, "onset_of_direct_absorption_at_1_per_μm_eV": 2.27, "onset_above_band_gap_eV": 0.89, "onset_of_direct_absorption_at_10_per_μm_eV": 2.8, "direct_absorption_at_589_nm_per_μm": 0.61, "efficiency_of_an_ideal_solar_cell_0.5_μm_thick_by_direct_absorption_percent": 11.7}, "ground_state": {"method": "r²SCAN", "program": "dft", "energy_above_hull_meV_per_atom": 79, "magnetic_order": "none"}, "notes_on_the_results": {"notes": ["Every transition is moved up by 0.66 eV, which makes the least direct gap 1.39 eV, as in HSE06. That is also its band gap, to within 0.02 eV.", "The transition across r²SCAN's least direct gap, at the zone-boundary point k = (0, 0, 0.5), is forbidden or nearly so: its Kane energy 2|p|²/m is under 0.01 eV. The first transition at that point whose mean Kane energy is 1 eV or more lies 1.55 eV higher.", "Direct absorption that is under 1 per μm, but can still matter in a thick piece, begins at the least direct gap of 1.39 eV.", "Some polarisation reaches 1 per μm at 2.17 eV, and at 2.36 eV all of them do, a spread of 0.19 eV. The first polarisation lies at 37° from a and the last at 5° from c, 60° apart.", "Up to 8 eV, the mean ε₂, smoothed by 0.1 eV, has peaks of 9.5 at 3.3 eV, 8.6 at 5.1 eV and 9.6 at 6.1 eV.", "Light of 589 nm lies above the direct gap, so the index there is the real part of a complex one, which we haven't tested and which can change fast with the wavelength. The mean index rises by 0.4157 from 656 to 486 nm, for an Abbe number of 5.3, which doesn't count, since the crystal absorbs at or near those wavelengths.", "Sunlight (AM1.5G) offers 33.9 mA/cm² above the band gap of 1.37 eV, of which a film 500 nm thick on a mirror, with no reflection at its front, absorbs 12.1. With only the radiative loss of a perfect absorber with that gap, a film's efficiency would be 11.7%."]}, "run_times": {"this_property": ["HSE06 single point with band energies (12 atoms, 72 k-points, bands at 5 k-points): 30 s on 16 vCPUs (AMD EPYC).", "r²SCAN single point with independent-particle optics (12 atoms, 120 k-points, 146 bands, k·p interpolation between the k-points): 93 s on 4 vCPUs (AMD EPYC).", "r²SCAN single point with independent-particle optics (12 atoms, 120 k-points, 1 k-point for the optics, 28 empty bands): 42 s on 4 vCPUs (AMD EPYC).", "Together these used 17 vCPU-minutes."]}}